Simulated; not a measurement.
{"formula": "Co2(PO4)(OH)", "space_group": "Pnnm", "property": "effective masses", "method": {"name": "r²SCAN+U without spin–orbit coupling or phonons, as the bare bands' conductivity masses, averaged over each edge's carriers at 300 K", "program": "The DFT code and BoltzTraP2 26.3.1"}, "notes": ["A carrier's mass is the harmonic mean over directions.", "The distance to the next band is the least at one k-point, among the states within 0.1 eV of the edge.", "The moments are held in their order, which a real crystal may have lost at 300 K. Another order, even of nearly the same energy, can halve or double a heavy mass.", "Values are capped at 50 mₑ. A heavier mass is only rough, and the interpolation's noise can make it far too light.", "These masses can depend strongly on the U, and with the same U two codes differed by a quarter in one of our tests. Real carriers in such a crystal may hop as small polarons, which are left out.", "The remaining notes are on the crystal's structure and ground state.", "In our tests on oxides, the gap in r²SCAN with a U missed measured ones by 0.5 eV on average, and was about as often too wide as too narrow.", "r²SCAN+U can choose the wrong magnetic order, or give one to a crystal that really has none."], "caution": "Some of these results are doubtful; see the notes after them.", "structure": {"cell": {"a": 8.111, "b": 8.336, "c": 5.983}, "sites": [["Co", "4e", 0, 0, 0.2458], ["Co", "4g", 0.1398, 0.3712, 0], ["H", "4g", 0.2263, 0.0833, 0], ["P", "4g", 0.2472, 0.7418, 0], ["O", "4g", 0.1088, 0.6139, 0], ["O", "4g", 0.1154, 0.1251, 0], ["O", "4g", 0.4119, 0.6479, 0], ["O", "8h", 0.2312, 0.849, 0.2091]], "relaxed_in": "r²SCAN+U (U = 2.3 eV on Co)", "starting_structure": "a calculated one from the Materials Project"}, "values": {"electron_mass_mₑ": 24, "electron_masses_by_direction_mₑ": {"along c": 8.2, "along a": "over 50", "along b": "over 50"}, "electron_density_of_states_mass_mₑ": 14, "effective_density_of_conduction_states_at_300_K_per_cm3": 1.3e+21, "conduction_bottom_at": "Γ", "distance_to_the_next_conduction_band_of_its_spin_eV": 0.2, "hole_mass_mₑ": 3.5, "hole_masses_by_direction_mₑ": {"along c": 1.9, "along b": 3.2, "along a": "over 50"}, "hole_density_of_states_mass_mₑ": 4.8, "effective_density_of_valence_states_at_300_K_per_cm3": 2.6e+20, "valence_top_at": "Γ", "distance_to_the_next_valence_band_of_its_spin_eV": 0.23}, "ground_state": {"method": "r²SCAN+U", "program": "dft", "energy_above_hull_meV_per_atom": 0, "magnetic_order": "antiferromagnetic"}, "notes_on_the_results": {"notes": ["Electrons, whose edge lies at Γ: 8.19 mₑ along c, 310 along a and 4500 along b, with a harmonic mean of 23.9. Their density-of-states mass, with all bands and valleys, is 14.2 mₑ. At the edge's own wavevector, the next band of its spin lies 0.36 eV higher. Among the states within 0.1 eV of the edge, that vertical distance falls to about 0.20 eV.", "Holes, whose edge lies at Γ: 1.85 mₑ along c, 3.20 along b and 550 along a, with a harmonic mean of 3.51. Their density-of-states mass, with all bands and valleys, is 4.80 mₑ. At the edge's own wavevector, the next band of its spin lies 0.37 eV lower. Among the states within 0.1 eV of the edge, that vertical distance falls to about 0.23 eV."], "on_the_method": {"known_error": "We have no test on magnets or on bands as narrow as its electrons' and holes', whose masses depend strongly on the functional and the U, and whose real carriers often hop as small polarons."}}, "run_times": {"this_property": ["r²SCAN+U single point with band energies, 5 runs (36 atoms, 120 k-points, spin-polarised): from 44 s (bands at 46 k-points) to 2.7 min (bands at 192 k-points) on 16 vCPUs (AMD EPYC), summing to 9.8 min.", "BoltzTraP2, band interpolation and Boltzmann transport (36 atoms, 18 bands, 472 irreducible k-points): 6 s on 4 vCPUs (AMD EPYC).", "Together these used 2.6 vCPU-hours."]}}